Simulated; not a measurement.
{"formula": "NbCrCo", "space_group": "Imma", "property": "orbital make-up of the electronic states", "method": {"name": "r²SCAN, with Löwdin's projections of the states", "program": "our DFT code", "known_error": "In our tests on 61 crystals, our DFT code and VASP agreed within 0.05 eV on a centre and 1 point on a share nine times in ten, but another choice of orbitals often changes a share by 10 to 60% of itself, and typically moves a centre by 0.1 eV, or by 0.3 for an early metal's d and 0.7 for a metal's p."}, "notes": ["Our DFT code projects the states on free atoms' orbitals, made orthogonal by Löwdin's method, and our own script averages over energy, so counts and shares are approximate.", "A shell's centre is the mean energy of the middle 80% of its filled states, over all its element's atoms, and its marks are the means around their 10% and 90% points. Its count includes its share of the bonds, so a formally empty shell has one too.", "Energies are from the Fermi level, and states are counted down to −12 eV, or −17 for Nb 4d and Cr 3d. A shell may have gaps between its marks, so its centre is a mean and needn't be a level. Weight in a distant band can pull a mark far out, and the centre too.", "Densities of states are of both spins, and are converged to about 5%, except beside narrow peaks and in dips. Those at the Fermi level are averaged over about 0.1 eV, so beside a steep edge they take in its tail.", "The rest of the states lies in shells that aren't named, such as most elements' outer s, or in no orbital, as between the atoms. Most metals' empty p shells aren't projected on, so their neighbours' counts and shares take in part of that weight.", "The remaining notes are on the crystal's structure and ground state.", "r²SCAN puts the magnetic metals Cr, Fe and Co too low in energy beside many of their compounds, so one that has been made can seem unstable, most of all where that element is among its competing phases.", "r²SCAN can give a metal moments that are too large, or that the real one lacks, and can choose the wrong order."], "caution": "The crystal's structure or ground state is in some doubt; see the notes after the results.", "values": {"filled_shells": {"Nb 4d": {"electrons_per_atom": 4.3, "centre_eV": -2.29, "lower_mark_eV": -4.4, "upper_mark_eV": -0.4}, "Cr 3d": {"electrons_per_atom": 5.2, "centre_eV": -2.15, "lower_mark_eV": -4.1, "upper_mark_eV": -0.5}, "Co 3d": {"electrons_per_atom": 7.7, "centre_eV": -2.51, "lower_mark_eV": -4.1, "upper_mark_eV": -0.8}}, "states_at_the_fermi_level_per_eV_per_atom": 0.98, "mean_states_per_eV_per_atom_in_ranges_from_the_fermi_level": {"−1.5 to 0 eV": 1.16, "−0.3 to 0 eV": 1.03, "0 to 0.3 eV": 0.95, "0 to 1.5 eV": 1.08}, "shares_at_the_fermi_level_percent": {"Nb 4d": 35, "Cr 3d": 30, "Co 3d": 26, "the rest": 9}, "states_at_the_fermi_level_per_eV_per_atom_of_its_element": {"Nb 4d": 1.04, "Cr 3d": 0.87, "Co 3d": 0.75}}, "structure": {"cell": {"a": 4.684, "b": 4.977, "c": 6.899}, "sites": [["Nb", "4e", 0, 0.25, 0.6212], ["Cr", "4c", 0.25, 0.25, 0.25], ["Co", "4a", 0, 0, 0]], "relaxed_in": "r²SCAN", "starting_structure": "a calculated one from the Alexandria database"}, "ground_state": {"method": "r²SCAN", "program": "our DFT code", "energy_above_hull_meV_per_atom": 120, "magnetic_order": "antiferromagnetic"}, "notes_on_the_results": {"notes": ["Within 1.5 eV of the Fermi level the density of states, per eV and atom and averaged over about 0.1 eV, is highest (1.48) at +1.35 eV. Within 1.5 eV of the Fermi level it is lowest (0.85) at +0.40 eV.", "The remaining notes are on the crystal's structure and ground state.", "In its magnetic order, a distortion strains the crystal by up to 0.3%, which is averaged out in the structure that is given."]}, "run_times": {"this_property": ["Our DFT code, r²SCAN single point with density of states (6 atoms, 810 k-points, 4,864-point k-mesh for the density of states, spin-polarised): 2.2 min on 16 vCPUs (AMD EPYC)."]}}